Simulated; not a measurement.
{"formula": "TiNb14Al", "space_group": "P4/mmm", "property": "plasma frequency and Fermi velocity", "method": {"name": "r²SCAN", "program": "The DFT code and BoltzTraP2 26.3.1", "known_error": "In our tests on 28 metals, its plasma frequencies missed the measured ones by 13% in the median and were mostly too high, most of all in the magnets Fe and FeSn, at 1.7 and 2.6 times the measured."}, "notes": ["BoltzTraP2 interpolated the bands from 484 irreducible k-points. The sums over the Fermi surface are at 300 K, without spin–orbit coupling. The plasma frequency is Drude's, unscreened. All electrons are taken to have one mean free path λ, which isn't calculated. Correlations that make electrons heavier are left out."], "structure": {"cell": {"a": 6.6, "c": 6.558}, "sites": [["Ti", "1a", 0, 0, 0], ["Nb", "1b", 0, 0, 0.5], ["Nb", "1d", 0.5, 0.5, 0.5], ["Nb", "2e", 0, 0.5, 0.5], ["Nb", "2f", 0, 0.5, 0], ["Nb", "8r", 0.2483, 0.2483, 0.2543], ["Al", "1c", 0.5, 0.5, 0]], "relaxed_in": "r²SCAN", "starting_structure": "a calculated one from the Alexandria database"}, "values": {"plasma_frequency_eV": 5.46, "rms_fermi_velocity_1e5_m_per_s": 4.02, "resistivity_times_mean_free_path_1e-16_ohm_m2": 6.99, "lowest_plasma_frequency_eV": 5.32, "highest_plasma_frequency_eV": 5.74, "resistivity_times_mean_free_path_along_best_axis_1e-16_ohm_m2": 6.34, "resistivity_times_mean_free_path_along_worst_axis_1e-16_ohm_m2": 7.36}, "ground_state": {"method": "r²SCAN", "program": "dft", "energy_above_hull_meV_per_atom": 39, "magnetic_order": "none"}, "notes_on_the_results": {"notes": ["The plasma frequency is 5.32 eV in the ab plane and 5.74 along c, with a root mean square of 5.46. On their own k-mesh, these sums have 1.26 states per eV and atom at the Fermi level.", "The resistivity times λ is 7.36 × 10⁻¹⁶ Ω m² in the ab plane and 6.34 along c, with a harmonic mean of 6.99."]}, "run_times": {"this_property": ["r²SCAN single point with band energies, 7 runs (16 atoms, 150 k-points): from 9 s (bands at 36 k-points) to 32 s (bands at 320 k-points) on 16 vCPUs (AMD EPYC), summing to 2.5 min.", "BoltzTraP2, band interpolation and Boltzmann transport, 4 runs (16 atoms): from 3 s (14 bands, 36 irreducible k-points) to 6 s (15 bands, 484 irreducible k-points) on 4 vCPUs (AMD EPYC), summing to 17 s.", "Together these used 41 vCPU-minutes."]}}